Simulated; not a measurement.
{"formula": "Ca2Hf7O16", "space_group": "R-3", "property": "point defect", "of": {"defect": "F on O's site", "site": ["O", "18f", 0.0076, 0.2882, 0.9596]}, "method": {"name": "HSE06 supercell at one k-point, with the atoms held where r²SCAN left them after a search in PBEsol, and corrected for its size", "program": "VASP 6.6.1, with our DFT code for the band gap and the permittivities, and pydefect 0.10.1 for the correction"}, "notes": ["VASP then ran HSE06 on four of the defect's structures and on the perfect cell, with the atoms held. Those are the states that were stable in r²SCAN or might become so, and the hybrid hasn't tested any other charge. The valence-band top is the perfect cell's highest level, moved by r²SCAN's step from its k-point to the true top, and the gap of 6.0 eV is HSE06's by our DFT code. These values leave out spin–orbit coupling, which hardly changes the ground state's gap.", "Only the nearest neighbours are listed, so longer bonds may be left out.", "The remaining notes are on the crystal's structure and ground state.", "The gap in r²SCAN is typically 20 to 30% too narrow, by our tests."], "caution": "Some of these results are doubtful; see the notes after them.", "values": {"host_band_gap_eV": 5.98, "stable_charges": null, "transition_levels": [{"charges": "+1/-1", "above_valence_band_eV": null, "below_conduction_band_eV": null}]}, "structure": {"cell": {"a": 6.327, "c": 26.355}, "sites": [["Ca", "6c", 0, 0, 0.3333], ["Hf", "3a", 0, 0, 0], ["Hf", "18f", 0.0016, 0.3725, 0.8859], ["O", "6c", 0, 0, 0.238], ["O", "6c", 0, 0, 0.4263], ["O", "18f", 0.0076, 0.2882, 0.9596], ["O", "18f", 0.0135, 0.2876, 0.1361]], "relaxed_in": "r²SCAN", "starting_structure": "a calculated one from the Materials Project"}, "ground_state": {"method": "r²SCAN", "program": "our DFT code", "energy_above_hull_meV_per_atom": 3, "magnetic_order": "none"}, "notes_on_the_results": {"notes": ["Charges from +1 to −1 were calculated, in a supercell of 75 atoms whose images lie 9.5 Å apart. There, at one mean-value k-point, away from Γ, VASP relaxed 13 defect structures with PBEsol, and then, with r²SCAN, the best at each charge that the defect held. A relaxation stops, often at its first step in the second functional, once it is predicted to gain under 4 meV more in the first or 8 meV in the second, and that gain is counted. One that runs out of steps may have up to 50 meV left. The size correction (after Kumagai and Oba) uses a static permittivity of 18.3 to 18.9 by axis. Of three sites it is on the one that is lowest at a charge of +1, by 0.46 and 0.72 eV in PBEsol. Its other charges were started only there, and on another site its levels may differ. Of the four sites that O has, only three were calculated.", "The study in r²SCAN has these doubts. At a charge of −1, but for the move of the conduction-band bottom to HSE06's, electrons are bound hardly more deeply than in the perfect crystal, if at all, and may lie on the host. So that charge isn't counted. Whether a charge more negative than +1 is stable isn't known, since that turns on an energy that this method can't give. The hybrid ran only on its structures, so a level beside a charge of −1 isn't settled here either.", "As the Fermi level rises through the gap, the defect's charge seems to go from +1 to −1. (+1/−1) isn't settled, and came out 4.60 eV above the valence-band top and 1.38 eV below the conduction-band bottom. It takes more than one electron at once (negative U), and there the charge 0 lies 0.16 eV higher.", "Counting from the valence-band top, the study from r²SCAN's energies, in the same gap, has (+1/−1) at 4.53 eV. Not all of that study's levels are settled.", "At a charge of +1, it has 2 Hf at 2.16 to 2.22 Å and 1 O at 2.62 Å, where O had 2 Hf at 2.02 to 2.09 Å and 1 O at 2.67 Å. At a charge of −1, it has 2 Hf at 2.18 to 2.22 Å, 2 O at 2.58 Å and 1 Ca at 2.60 Å, where O had 2 Hf at 2.02 to 2.09 Å, 1 Ca at 2.49 Å and 2 O at 2.67 to 2.70 Å.", "HSE06 often makes so wide a gap too narrow, by a few tenths of an eV or, in the widest, by over 2 eV, so levels may lie further from one edge or both than is given, and one just inside the true gap may be missed."], "on_the_method": {"known_error": "Twenty donors' levels were 0.13 eV from measured ones on average, but the eight deeper than 0.1 eV were 0.3 off and the worst 1.2."}}, "run_times": {"this_property": ["Our DFT code, r²SCAN single point (25 atoms, 32 k-points): 12 s on 4 vCPUs (Intel Xeon 6975P-C).", "Our DFT code, HSE06 single point with band energies (25 atoms, 25 k-points, bands at 2 k-points): 86 s on 16 vCPUs (AMD EPYC).", "Our DFT code, r²SCAN single point with band energies (25 atoms, 81 k-points, bands at 4 k-points): 24 s on 4 vCPUs (Intel Xeon 6975P-C).", "Our DFT code, r²SCAN DFPT Γ-point phonons, permittivity and Born charges with their ground state (25 atoms, 32 k-points, further k-points of its own for the field's response): 3.0 min on 4 vCPUs (AMD EPYC 9R45).", "pydefect, finite-size charge corrections, 18 runs: 2 to 3 s each on 4 vCPUs (AMD EPYC), summing to 41 s.", "Its runs, timed or not, include those on the perfect crystal, and the semilocal search for the defect's structures."]}}